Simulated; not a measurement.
{"series": "on Si(100)-(2×1), with one H on each dimer atom: a precursor of Si binds at Si–H and loses OMe as MeOH", "what_changes": "the rest of the precursor", "about": "These values are gathered from the members' own records, and the series may have further members that aren't given here. A pair of members is compared in the methods that have both. The methods disagree on it if two put it in opposite orders, each by more than any stated margin, and it's otherwise too close to tell if one is within that margin. Signs are counted likewise. A percentage is null where the mean size is within the margin. Agreement between methods doesn't show that they're right.", "quantities": [{"quantity": "the barrier from the lowest earlier minimum on the surface to the saddle, in eV", "methods_and_checks": ["Plane-wave PAW DFT on slabs in VASP 6.6.1, with no zero-point terms. A learned potential proposed the structures, r²SCAN+rVV10 converged them, and any other method is a single point on those. This sort of step hasn't been checked against measurements. Where 17 of our saddles' energies from the gas were set against experiments, mostly for small molecules on silicon and metals, r²SCAN+rVV10 was off by 0.38 eV on average (70% of their mean size), and too low in 16. On the same structures the error was 0.30 eV (55%) in rev-vdW-DF2, 0.28 eV (51%) in RPBE. These checks, and any counts of repeated searches, are from calculations in our DFT code, another code. On our DFT code's structures for 81 cases, VASP's barriers and energies differed from that code's by a mean 0.016 eV in r²SCAN+rVV10 (1.4% of their mean size), by 0.009 eV or less in HSE06-D3(BJ) and RPBE (under 1%), and by 0.031 eV in rev-vdW-DF2 (3%). In the 38 quickest of 64 cases that were repeated whole, r²SCAN+rVV10's values differed by a median 0.013 eV (1%). But three of those searches ended with another path or site, and had values up to fourfold, or 1.5 eV, apart. RPBE has no dispersion term, so can put a state that dispersion binds, as it does a large adsorbed molecule, far too high. The methods' agreement is therefore also counted without it. A value “on a cluster” is a hybrid's on the slab, corrected to the named method on a cluster that is cut from it, and so isn't independent of that hybrid's."], "members": [{"member": "Si(OMe)₄", "r²SCAN+rVV10": 2.04, "HSE06-D3(BJ)": 1.97, "rev-vdW-DF2": 1.92, "RPBE": 2.38, "ωB97M-V on a cluster": 2.18}, {"member": "SiMe₂(OMe)₂", "r²SCAN+rVV10": 1.89, "CCSD(T) on a cluster": 2.04, "HSE06-D3(BJ)": 1.78, "rev-vdW-DF2": 1.76, "RPBE": 2.18, "ωB97M-V on a cluster": 1.99}], "agreement": {"margin": 0.03, "all methods but RPBE and ωB97M-V on a cluster and CCSD(T) on a cluster": {"on_each_member's_sign": {"agree": 2, "disagree": 0}, "on_each_pair's_order": {"agree": 1, "disagree": 0}}, "all methods": {"on_each_member's_sign": {"agree": 2, "disagree": 0}, "on_each_pair's_order": {"agree": 1, "disagree": 0}}, "HSE06-D3(BJ) against r²SCAN+rVV10": {"on_each_member's_sign": {"agree": 2, "disagree": 0}, "on_each_pair's_order": {"agree": 1, "disagree": 0}, "mean_difference": -0.09, "mean_absolute_difference_as_percent_of_the_mean_size": 4.6, "mean_absolute_difference_in_changes_between_members_as_percent_of_their_mean_size": 26.7}, "rev-vdW-DF2 against r²SCAN+rVV10": {"on_each_member's_sign": {"agree": 2, "disagree": 0}, "on_each_pair's_order": {"agree": 1, "disagree": 0}, "mean_difference": -0.125, "mean_absolute_difference_as_percent_of_the_mean_size": 6.4, "mean_absolute_difference_in_changes_between_members_as_percent_of_their_mean_size": 6.7}, "RPBE against r²SCAN+rVV10": {"on_each_member's_sign": {"agree": 2, "disagree": 0}, "on_each_pair's_order": {"agree": 1, "disagree": 0}, "mean_difference": 0.315, "mean_absolute_difference_as_percent_of_the_mean_size": 16.0, "mean_absolute_difference_in_changes_between_members_as_percent_of_their_mean_size": 33.3}, "ωB97M-V on a cluster against r²SCAN+rVV10": {"on_each_member's_sign": {"agree": 2, "disagree": 0}, "on_each_pair's_order": {"agree": 1, "disagree": 0}, "mean_difference": 0.12, "mean_absolute_difference_as_percent_of_the_mean_size": 6.1, "mean_absolute_difference_in_changes_between_members_as_percent_of_their_mean_size": 26.7}}}, {"quantity": "the largest rise on the whole way from the reactants to the products, any desorption included, in eV", "methods_and_checks": ["Plane-wave PAW DFT on slabs in VASP 6.6.1, with no zero-point terms. A learned potential proposed the structures, r²SCAN+rVV10 converged them, and any other method is a single point on those. This sort of step hasn't been checked against measurements. Where 17 of our saddles' energies from the gas were set against experiments, mostly for small molecules on silicon and metals, r²SCAN+rVV10 was off by 0.38 eV on average (70% of their mean size), and too low in 16. On the same structures the error was 0.30 eV (55%) in rev-vdW-DF2, 0.28 eV (51%) in RPBE. These checks, and any counts of repeated searches, are from calculations in our DFT code, another code. On our DFT code's structures for 81 cases, VASP's barriers and energies differed from that code's by a mean 0.016 eV in r²SCAN+rVV10 (1.4% of their mean size), by 0.009 eV or less in HSE06-D3(BJ) and RPBE (under 1%), and by 0.031 eV in rev-vdW-DF2 (3%). In the 38 quickest of 64 cases that were repeated whole, r²SCAN+rVV10's values differed by a median 0.013 eV (1%). But three of those searches ended with another path or site, and had values up to fourfold, or 1.5 eV, apart. RPBE has no dispersion term, so can put a state that dispersion binds, as it does a large adsorbed molecule, far too high. The methods' agreement is therefore also counted without it. A value “on a cluster” is a hybrid's on the slab, corrected to the named method on a cluster that is cut from it, and so isn't independent of that hybrid's."], "members": [{"member": "Si(OMe)₄", "r²SCAN+rVV10": 2.04, "HSE06-D3(BJ)": 1.97, "rev-vdW-DF2": 1.92, "RPBE": 2.69, "ωB97M-V on a cluster": 2.18}, {"member": "SiMe₂(OMe)₂", "r²SCAN+rVV10": 1.89, "CCSD(T) on a cluster": 2.04, "HSE06-D3(BJ)": 1.78, "rev-vdW-DF2": 1.76, "RPBE": 2.46, "ωB97M-V on a cluster": 1.99}], "agreement": {"margin": 0.03, "all methods but RPBE and ωB97M-V on a cluster and CCSD(T) on a cluster": {"on_each_member's_sign": {"agree": 2, "disagree": 0}, "on_each_pair's_order": {"agree": 1, "disagree": 0}}, "all methods": {"on_each_member's_sign": {"agree": 2, "disagree": 0}, "on_each_pair's_order": {"agree": 1, "disagree": 0}}, "HSE06-D3(BJ) against r²SCAN+rVV10": {"on_each_member's_sign": {"agree": 2, "disagree": 0}, "on_each_pair's_order": {"agree": 1, "disagree": 0}, "mean_difference": -0.09, "mean_absolute_difference_as_percent_of_the_mean_size": 4.6, "mean_absolute_difference_in_changes_between_members_as_percent_of_their_mean_size": 26.7}, "rev-vdW-DF2 against r²SCAN+rVV10": {"on_each_member's_sign": {"agree": 2, "disagree": 0}, "on_each_pair's_order": {"agree": 1, "disagree": 0}, "mean_difference": -0.125, "mean_absolute_difference_as_percent_of_the_mean_size": 6.4, "mean_absolute_difference_in_changes_between_members_as_percent_of_their_mean_size": 6.7}, "RPBE against r²SCAN+rVV10": {"on_each_member's_sign": {"agree": 2, "disagree": 0}, "on_each_pair's_order": {"agree": 1, "disagree": 0}, "mean_difference": 0.61, "mean_absolute_difference_as_percent_of_the_mean_size": 31.0, "mean_absolute_difference_in_changes_between_members_as_percent_of_their_mean_size": 53.3}, "ωB97M-V on a cluster against r²SCAN+rVV10": {"on_each_member's_sign": {"agree": 2, "disagree": 0}, "on_each_pair's_order": {"agree": 1, "disagree": 0}, "mean_difference": 0.12, "mean_absolute_difference_as_percent_of_the_mean_size": 6.1, "mean_absolute_difference_in_changes_between_members_as_percent_of_their_mean_size": 26.7}}}, {"quantity": "the saddle's energy from the gas, in eV", "methods_and_checks": ["Plane-wave PAW DFT on slabs in VASP 6.6.1, with no zero-point terms. A learned potential proposed the structures, r²SCAN+rVV10 converged them, and any other method is a single point on those. This sort of step hasn't been checked against measurements. Where 17 of our saddles' energies from the gas were set against experiments, mostly for small molecules on silicon and metals, r²SCAN+rVV10 was off by 0.38 eV on average (70% of their mean size), and too low in 16. On the same structures the error was 0.30 eV (55%) in rev-vdW-DF2, 0.28 eV (51%) in RPBE. These checks, and any counts of repeated searches, are from calculations in our DFT code, another code. On our DFT code's structures for 81 cases, VASP's barriers and energies differed from that code's by a mean 0.016 eV in r²SCAN+rVV10 (1.4% of their mean size), by 0.009 eV or less in HSE06-D3(BJ) and RPBE (under 1%), and by 0.031 eV in rev-vdW-DF2 (3%). In the 38 quickest of 64 cases that were repeated whole, r²SCAN+rVV10's values differed by a median 0.013 eV (1%). But three of those searches ended with another path or site, and had values up to fourfold, or 1.5 eV, apart. RPBE has no dispersion term, so can put a state that dispersion binds, as it does a large adsorbed molecule, far too high. The methods' agreement is therefore also counted without it. A value “on a cluster” is a hybrid's on the slab, corrected to the named method on a cluster that is cut from it, and so isn't independent of that hybrid's."], "members": [{"member": "Si(OMe)₄", "r²SCAN+rVV10": 1.63, "HSE06-D3(BJ)": 1.45, "rev-vdW-DF2": 1.49, "RPBE": 2.69, "ωB97M-V on a cluster": 1.69}, {"member": "SiMe₂(OMe)₂", "r²SCAN+rVV10": 1.55, "CCSD(T) on a cluster": 1.63, "HSE06-D3(BJ)": 1.33, "rev-vdW-DF2": 1.39, "RPBE": 2.46, "ωB97M-V on a cluster": 1.57}], "agreement": {"margin": 0.03, "all methods but RPBE and ωB97M-V on a cluster and CCSD(T) on a cluster": {"on_each_member's_sign": {"agree": 2, "disagree": 0}, "on_each_pair's_order": {"agree": 1, "disagree": 0}}, "all methods": {"on_each_member's_sign": {"agree": 2, "disagree": 0}, "on_each_pair's_order": {"agree": 1, "disagree": 0}}, "HSE06-D3(BJ) against r²SCAN+rVV10": {"on_each_member's_sign": {"agree": 2, "disagree": 0}, "on_each_pair's_order": {"agree": 1, "disagree": 0}, "mean_difference": -0.2, "mean_absolute_difference_as_percent_of_the_mean_size": 12.6, "mean_absolute_difference_in_changes_between_members_as_percent_of_their_mean_size": 50.0}, "rev-vdW-DF2 against r²SCAN+rVV10": {"on_each_member's_sign": {"agree": 2, "disagree": 0}, "on_each_pair's_order": {"agree": 1, "disagree": 0}, "mean_difference": -0.15, "mean_absolute_difference_as_percent_of_the_mean_size": 9.4, "mean_absolute_difference_in_changes_between_members_as_percent_of_their_mean_size": 25.0}, "RPBE against r²SCAN+rVV10": {"on_each_member's_sign": {"agree": 2, "disagree": 0}, "on_each_pair's_order": {"agree": 1, "disagree": 0}, "mean_difference": 0.985, "mean_absolute_difference_as_percent_of_the_mean_size": 61.9, "mean_absolute_difference_in_changes_between_members_as_percent_of_their_mean_size": 187.5}, "ωB97M-V on a cluster against r²SCAN+rVV10": {"on_each_member's_sign": {"agree": 2, "disagree": 0}, "on_each_pair's_order": {"agree": 1, "disagree": 0}, "mean_difference": 0.04, "mean_absolute_difference_as_percent_of_the_mean_size": 2.5, "mean_absolute_difference_in_changes_between_members_as_percent_of_their_mean_size": 50.0}}}, {"quantity": "the adsorption energy, in eV", "methods_and_checks": ["Plane-wave PAW DFT on slabs in VASP 6.6.1, with no zero-point terms. A learned potential proposed the structures, r²SCAN+rVV10 converged them, and any other method is a single point on those. This sort of step hasn't been checked against measurements. Where 17 of our saddles' energies from the gas were set against experiments, mostly for small molecules on silicon and metals, r²SCAN+rVV10 was off by 0.38 eV on average (70% of their mean size), and too low in 16. On the same structures the error was 0.30 eV (55%) in rev-vdW-DF2, 0.28 eV (51%) in RPBE. These checks, and any counts of repeated searches, are from calculations in our DFT code, another code. On our DFT code's structures for 81 cases, VASP's barriers and energies differed from that code's by a mean 0.016 eV in r²SCAN+rVV10 (1.4% of their mean size), by 0.009 eV or less in HSE06-D3(BJ) and RPBE (under 1%), and by 0.031 eV in rev-vdW-DF2 (3%). In the 38 quickest of 64 cases that were repeated whole, r²SCAN+rVV10's values differed by a median 0.013 eV (1%). But three of those searches ended with another path or site, and had values up to fourfold, or 1.5 eV, apart. RPBE has no dispersion term, so can put a state that dispersion binds, as it does a large adsorbed molecule, far too high. The methods' agreement is therefore also counted without it. A value “on a cluster” is a hybrid's on the slab, corrected to the named method on a cluster that is cut from it, and so isn't independent of that hybrid's."], "members": [{"member": "Si(OMe)₄", "r²SCAN+rVV10": -0.42, "HSE06-D3(BJ)": -0.52, "rev-vdW-DF2": -0.44, "RPBE": 0.31, "ωB97M-V on a cluster": -0.49}, {"member": "SiMe₂(OMe)₂", "r²SCAN+rVV10": -0.34, "CCSD(T) on a cluster": -0.41, "HSE06-D3(BJ)": -0.45, "rev-vdW-DF2": -0.37, "RPBE": 0.28, "ωB97M-V on a cluster": -0.41}], "agreement": {"margin": 0.03, "all methods but RPBE and ωB97M-V on a cluster and CCSD(T) on a cluster": {"on_each_member's_sign": {"agree": 2, "disagree": 0}, "on_each_pair's_order": {"agree": 1, "disagree": 0}}, "all methods": {"on_each_member's_sign": {"agree": 0, "disagree": 2}, "on_each_pair's_order": {"agree": 0, "disagree": 0, "too_close_to_tell": 1}}, "HSE06-D3(BJ) against r²SCAN+rVV10": {"on_each_member's_sign": {"agree": 2, "disagree": 0}, "on_each_pair's_order": {"agree": 1, "disagree": 0}, "mean_difference": -0.105, "mean_absolute_difference_as_percent_of_the_mean_size": 27.6, "mean_absolute_difference_in_changes_between_members_as_percent_of_their_mean_size": 12.5}, "rev-vdW-DF2 against r²SCAN+rVV10": {"on_each_member's_sign": {"agree": 2, "disagree": 0}, "on_each_pair's_order": {"agree": 1, "disagree": 0}, "mean_difference": -0.025, "mean_absolute_difference_as_percent_of_the_mean_size": 6.6, "mean_absolute_difference_in_changes_between_members_as_percent_of_their_mean_size": 12.5}, "RPBE against r²SCAN+rVV10": {"on_each_member's_sign": {"agree": 0, "disagree": 2}, "on_each_pair's_order": {"agree": 0, "disagree": 0, "too_close_to_tell": 1}, "mean_difference": 0.675, "mean_absolute_difference_as_percent_of_the_mean_size": 177.6, "mean_absolute_difference_in_changes_between_members_as_percent_of_their_mean_size": 137.5}, "ωB97M-V on a cluster against r²SCAN+rVV10": {"on_each_member's_sign": {"agree": 2, "disagree": 0}, "on_each_pair's_order": {"agree": 1, "disagree": 0}, "mean_difference": -0.07, "mean_absolute_difference_as_percent_of_the_mean_size": 18.4, "mean_absolute_difference_in_changes_between_members_as_percent_of_their_mean_size": 0.0}}}, {"quantity": "the reaction energy, in eV", "methods_and_checks": ["Plane-wave PAW DFT on slabs in VASP 6.6.1, with no zero-point terms. A learned potential proposed the structures, r²SCAN+rVV10 converged them, and any other method is a single point on those. This sort of step hasn't been checked against measurements. Where 17 of our saddles' energies from the gas were set against experiments, mostly for small molecules on silicon and metals, r²SCAN+rVV10 was off by 0.38 eV on average (70% of their mean size), and too low in 16. On the same structures the error was 0.30 eV (55%) in rev-vdW-DF2, 0.28 eV (51%) in RPBE. These checks, and any counts of repeated searches, are from calculations in our DFT code, another code. On our DFT code's structures for 81 cases, VASP's barriers and energies differed from that code's by a mean 0.016 eV in r²SCAN+rVV10 (1.4% of their mean size), by 0.009 eV or less in HSE06-D3(BJ) and RPBE (under 1%), and by 0.031 eV in rev-vdW-DF2 (3%). In the 38 quickest of 64 cases that were repeated whole, r²SCAN+rVV10's values differed by a median 0.013 eV (1%). But three of those searches ended with another path or site, and had values up to fourfold, or 1.5 eV, apart. RPBE has no dispersion term, so can put a state that dispersion binds, as it does a large adsorbed molecule, far too high. The methods' agreement is therefore also counted without it. A value “on a cluster” is a hybrid's on the slab, corrected to the named method on a cluster that is cut from it, and so isn't independent of that hybrid's."], "members": [{"member": "Si(OMe)₄", "r²SCAN+rVV10": 0.74, "HSE06-D3(BJ)": 0.46, "rev-vdW-DF2": 0.58, "RPBE": 1.27, "ωB97M-V on a cluster": 0.71}, {"member": "SiMe₂(OMe)₂", "r²SCAN+rVV10": 0.74, "HSE06-D3(BJ)": 0.45, "rev-vdW-DF2": 0.6, "RPBE": 1.15}], "agreement": {"margin": 0.03, "all methods but RPBE and ωB97M-V on a cluster": {"on_each_member's_sign": {"agree": 2, "disagree": 0}, "on_each_pair's_order": {"agree": 0, "disagree": 0, "too_close_to_tell": 1}}, "all methods": {"on_each_member's_sign": {"agree": 2, "disagree": 0}, "on_each_pair's_order": {"agree": 0, "disagree": 0, "too_close_to_tell": 1}}, "HSE06-D3(BJ) against r²SCAN+rVV10": {"on_each_member's_sign": {"agree": 2, "disagree": 0}, "on_each_pair's_order": {"agree": 0, "disagree": 0, "too_close_to_tell": 1}, "mean_difference": -0.285, "mean_absolute_difference_as_percent_of_the_mean_size": 38.5, "mean_absolute_difference_in_changes_between_members_as_percent_of_their_mean_size": null}, "rev-vdW-DF2 against r²SCAN+rVV10": {"on_each_member's_sign": {"agree": 2, "disagree": 0}, "on_each_pair's_order": {"agree": 0, "disagree": 0, "too_close_to_tell": 1}, "mean_difference": -0.15, "mean_absolute_difference_as_percent_of_the_mean_size": 20.3, "mean_absolute_difference_in_changes_between_members_as_percent_of_their_mean_size": null}, "RPBE against r²SCAN+rVV10": {"on_each_member's_sign": {"agree": 2, "disagree": 0}, "on_each_pair's_order": {"agree": 0, "disagree": 0, "too_close_to_tell": 1}, "mean_difference": 0.47, "mean_absolute_difference_as_percent_of_the_mean_size": 63.5, "mean_absolute_difference_in_changes_between_members_as_percent_of_their_mean_size": null}}}]}